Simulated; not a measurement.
{"series": "A metal's adatom takes a ligand from the terrace and desorbs (the metal and its face: Ru on Ru(10-10); the element that it takes: Cl; its other ligands, which are O atoms: 0; the atoms of that element on the cell's terrace: 4)", "what_changes": "the atoms of that element that it already has", "about": "These values are gathered from the members' own records, and the series may have further members that aren't given here. A pair of members is compared in the methods that have both. The methods disagree on it if two put it in opposite orders, each by more than any stated margin, and it's otherwise too close to tell if one is within that margin. Signs are counted likewise. A percentage is null where the mean size is within the margin. Agreement between methods doesn't show that they're right.", "quantities": [{"quantity": "the reaction energy of the ligand's uptake, to the lowest adsorbed product found, in eV", "methods_and_checks": ["Plane-wave PAW DFT on slabs in the DFT code, with no zero-point terms. A learned potential proposed the structures, r²SCAN+rVV10 converged them, and any other method is a single point on those. This sort of step hasn't been checked against measurements. In a related check of 14 measured bonds of H, O, Cl and I atoms to metals, r²SCAN+rVV10 overbound by a mean 12% (28% in the four with a halogen), where RPBE erred by 5%. The methods' agreement is therefore also counted without them."], "members": [{"member": "1", "note": "Its own record lists a doubt.", "r²SCAN+rVV10": -0.37, "rev-vdW-DF2": -0.18, "RPBE": 0.0}, {"member": "2", "note": "Its own record lists a doubt.", "r²SCAN+rVV10": 0.16, "rev-vdW-DF2": 0.07, "RPBE": -0.12}, {"member": "3", "note": "Its own record lists a doubt.", "r²SCAN+rVV10": 0.1, "rev-vdW-DF2": 0.03, "RPBE": 0.04}], "agreement": {"margin": 0.03, "rev-vdW-DF2 against r²SCAN+rVV10": {"on_each_member's_sign": {"agree": 2, "disagree": 0, "too_close_to_tell": 1}, "on_each_pair's_order": {"agree": 3, "disagree": 0}, "mean_difference": 0.01, "mean_absolute_difference_as_percent_of_the_mean_size": 55.6, "mean_absolute_difference_in_changes_between_members_as_percent_of_their_mean_size": 52.8}, "RPBE against r²SCAN+rVV10": {"on_each_member's_sign": {"agree": 1, "disagree": 1, "too_close_to_tell": 1}, "on_each_pair's_order": {"agree": 1, "disagree": 2}, "mean_difference": 0.01, "mean_absolute_difference_as_percent_of_the_mean_size": 112.7, "mean_absolute_difference_in_changes_between_members_as_percent_of_their_mean_size": 122.6}}}, {"quantity": "the desorption energy of the lowest adsorbed product found, in eV", "methods_and_checks": ["Plane-wave PAW DFT on slabs in the DFT code, with no zero-point terms. A learned potential proposed the structures, r²SCAN+rVV10 converged them, and any other method is a single point on those. This sort of step hasn't been checked against measurements. In a related check of 14 measured bonds of H, O, Cl and I atoms to metals, r²SCAN+rVV10 overbound by a mean 12% (28% in the four with a halogen), where RPBE erred by 5%. The methods' agreement is therefore also counted without them."], "members": [{"member": "1", "note": "Its own record lists a doubt.", "r²SCAN+rVV10": 5.61, "rev-vdW-DF2": 5.76, "RPBE": 3.73}, {"member": "2", "note": "Its own record lists a doubt.", "r²SCAN+rVV10": 6.16, "rev-vdW-DF2": 6.05, "RPBE": 3.81}, {"member": "3", "note": "Its own record lists a doubt.", "r²SCAN+rVV10": 6.97, "rev-vdW-DF2": 6.74, "RPBE": 4.0}], "agreement": {"margin": 0.03, "all methods but RPBE": {"on_each_member's_sign": {"agree": 3, "disagree": 0}, "on_each_pair's_order": {"agree": 3, "disagree": 0}}, "all methods": {"on_each_member's_sign": {"agree": 3, "disagree": 0}, "on_each_pair's_order": {"agree": 3, "disagree": 0}}, "rev-vdW-DF2 against r²SCAN+rVV10": {"on_each_member's_sign": {"agree": 3, "disagree": 0}, "on_each_pair's_order": {"agree": 3, "disagree": 0}, "mean_difference": -0.0633, "mean_absolute_difference_as_percent_of_the_mean_size": 2.6, "mean_absolute_difference_in_changes_between_members_as_percent_of_their_mean_size": 27.9}, "RPBE against r²SCAN+rVV10": {"on_each_member's_sign": {"agree": 3, "disagree": 0}, "on_each_pair's_order": {"agree": 3, "disagree": 0}, "mean_difference": -2.4, "mean_absolute_difference_as_percent_of_the_mean_size": 38.4, "mean_absolute_difference_in_changes_between_members_as_percent_of_their_mean_size": 80.1}}}, {"quantity": "the reaction energy, to the product in the gas, in eV", "methods_and_checks": ["Plane-wave PAW DFT on slabs in the DFT code, with no zero-point terms. A learned potential proposed the structures, r²SCAN+rVV10 converged them, and any other method is a single point on those. This sort of step hasn't been checked against measurements. In a related check of 14 measured bonds of H, O, Cl and I atoms to metals, r²SCAN+rVV10 overbound by a mean 12% (28% in the four with a halogen), where RPBE erred by 5%. The methods' agreement is therefore also counted without them."], "members": [{"member": "1", "note": "Its own record lists a doubt.", "r²SCAN+rVV10": 5.24, "rev-vdW-DF2": 5.58, "RPBE": 3.73}, {"member": "2", "note": "Its own record lists a doubt.", "r²SCAN+rVV10": 6.32, "rev-vdW-DF2": 6.11, "RPBE": 3.69}, {"member": "3", "note": "Its own record lists a doubt.", "r²SCAN+rVV10": 7.07, "rev-vdW-DF2": 6.78, "RPBE": 4.03}], "agreement": {"margin": 0.03, "all methods but RPBE": {"on_each_member's_sign": {"agree": 3, "disagree": 0}, "on_each_pair's_order": {"agree": 3, "disagree": 0}}, "all methods": {"on_each_member's_sign": {"agree": 3, "disagree": 0}, "on_each_pair's_order": {"agree": 2, "disagree": 1}}, "rev-vdW-DF2 against r²SCAN+rVV10": {"on_each_member's_sign": {"agree": 3, "disagree": 0}, "on_each_pair's_order": {"agree": 3, "disagree": 0}, "mean_difference": -0.0533, "mean_absolute_difference_as_percent_of_the_mean_size": 4.5, "mean_absolute_difference_in_changes_between_members_as_percent_of_their_mean_size": 34.4}, "RPBE against r²SCAN+rVV10": {"on_each_member's_sign": {"agree": 3, "disagree": 0}, "on_each_pair's_order": {"agree": 2, "disagree": 1}, "mean_difference": -2.39, "mean_absolute_difference_as_percent_of_the_mean_size": 38.5, "mean_absolute_difference_in_changes_between_members_as_percent_of_their_mean_size": 83.6}}}]}